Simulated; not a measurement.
{"formula": "Mg7Sn5", "space_group": "C2/m", "property": "Mössbauer parameters", "of": {"nucleus": "119Sn"}, "method": {"name": "r²SCAN", "program": "dft", "known_error": "In our tests its isomer shifts missed 27 measured ones by 0.12 mm/s on average, and its splittings were typically a quarter off, and too large for tin(II)."}, "notes": ["The parameters are for atoms at rest. Velocities are for the γ ray of 23.87 keV. The splitting has the sign of eQVzz, for the excited level's tabulated quadrupole moment Q of −132 mb (Stone, IAEA, INDC(NDS)-0833, 2021). A site's number counts its element's sites in the structure's order.", "The isomer shift is against CaSnO₃ or SnO₂, from the density at the nucleus by a straight line that is fitted to the measured shifts of 27 sites. How well it ranks similar crystals hasn't been tested.", "Spin–orbit coupling is left out, which can move the gradients at and beside Sn. In our tests it moved some heavy elements' by next to nothing, and Bi's in Bi₂Se₃ by over half.", "Where the asymmetry is near 1, the signs and Vzz's axis say little.", "The remaining notes are on the crystal's structure and ground state.", "r²SCAN puts grey tin, the reference for Sn, about 0.1 eV per atom too far below white tin, the metal (against the real difference in Mehl et al., arXiv:2010.07168). So a metal's formation energy can be about 0.1 eV too high for each Sn atom, as our fit to measured intermetallics also finds, with a wide scatter. That changes its energy above the hull only where elemental Sn is a competing phase."], "values": {"sites": {"Sn1": {"isomer_shift_mm_per_s": 2.15, "quadrupole_splitting_mm_per_s": 1.88, "Vzz_1e21_V_per_m2": 19.7, "asymmetry": 0.99}, "Sn2": {"isomer_shift_mm_per_s": 2.08, "quadrupole_splitting_mm_per_s": -1.64, "Vzz_1e21_V_per_m2": 19.7, "asymmetry": 0.14, "Vzz_axis": "along b"}, "Sn3": {"isomer_shift_mm_per_s": 2.12, "quadrupole_splitting_mm_per_s": -1.96, "Vzz_1e21_V_per_m2": 22.3, "asymmetry": 0.61, "Vzz_axis": "along b"}}, "mean_isomer_shift_mm_per_s": 2.11}, "structure": {"cell": {"a": 15.778, "b": 3.35, "c": 12.36, "beta": 107.97}, "sites": [["Mg", "2a", 0, 0, 0], ["Mg", "4i", 0.1642, 0, 0.5301], ["Mg", "4i", 0.2608, 0, 0.8722], ["Mg", "4i", 0.4589, 0, 0.7104], ["Sn", "2d", 0, 0.5, 0.5], ["Sn", "4i", 0.1981, 0, 0.3036], ["Sn", "4i", 0.3887, 0, 0.0977]], "relaxed_in": "r²SCAN", "starting_structure": "a calculated one from the Alexandria database"}, "ground_state": {"method": "r²SCAN", "program": "dft", "energy_above_hull_meV_per_atom": 134, "magnetic_order": "none"}, "notes_on_the_results": {"notes": ["At Sn1, a coarser mesh of k-points changes the quadrupole splitting by 0.10 mm/s.", "At Sn1 the asymmetry is so near 1 that the quadrupole splitting and Vzz have no sign.", "By Löwdin's projections, Sn1's valence shell holds 1.73 s and 3.80 p electrons, of which the p orbital along the axis of Vzz holds 1.51 electrons, and the two across it 1.14 each on average; Sn2's valence shell holds 1.73 s and 3.97 p electrons, of which the p orbital along the axis of Vzz holds 1.01 electrons, and the two across it 1.48 each on average; Sn3's valence shell holds 1.72 s and 3.88 p electrons, of which the p orbital along the axis of Vzz holds 0.98 electrons, and the two across it 1.45 each on average. These counts move charge from anions to cations, so they compare only between sites with like neighbours, and to about 0.03 electron. In our tests such counts followed large changes of a gradient, but not always those of about 10%. In a few test crystals an s electron was worth about +3.6 mm/s of shift, and a p electron −0.4."]}, "run_times": {"this_property": ["r²SCAN single point with electric field gradients, 2 runs (12 atoms): 12 s (405 k-points) and 20 s (720 k-points) on 16 vCPUs (AMD EPYC).", "r²SCAN single point (12 atoms, 405 k-points): 22 s on 16 vCPUs (AMD EPYC).", "Together these used 14 vCPU-minutes."]}}